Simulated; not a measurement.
{"property": "XPS core-level shifts at a defect", "host": "zinc-blende GaP", "formula": "GaP", "space_group": "F-43m", "defect": "O on a site of P next to O on a site of P", "symbol": "O_P–O_P(+2)", "charge": 2, "series": ["Core-level shifts of O in zinc-blende GaP", "Core-level shifts of the host's atoms around a guest on a site of P next to O on a site of P in zinc-blende GaP"], "method": "Every value is calculated by DFT, and not measured, in the plane-wave PAW program VASP 6.6.1. The cell has 216 sites, on a lattice from r²SCAN in our DFT code, with one mean-value k-point, a cutoff of 410 eV, a finer grid for the density than usual and the PAW files Ga_GW, O and P_GW. The Ga that gets a hole has Ga_d_GW instead, whose d shell is in the valence, both with the hole and without, but not in the relaxation or the table of atoms. The start is the lowest state of this charge in an earlier search of many sites, shapes and spins, in r²SCAN and HSE06. Its relaxation is in the meta-GGA r²SCAN, as a closed shell. That state's bonds, charges and core levels are used to choose at most three atoms, within 5.5 Å of the defect. On that structure, r²SCAN, the screened hybrid HSE06 and the GGA PBEsol give each one's binding energy as the difference of two total energies (ΔSCF), without and with a whole core hole. Its electron leaves the cell, the valence electrons relax, and the atoms and the other core electrons are held. The hole has no spin, and there is no spin–orbit coupling. Such an energy holds a constant of the PAW file, so only its shift is given, from a reference in the same supercell. Our own code aligns each cell with the perfect one by its far atoms' core levels, and takes out the potential of a charged defect's images, as Kumagai and Oba's point charges (Phys. Rev. B 89, 195205) in the crystal's calculated static permittivity. Bader charges are from critic2, with the smooth valence density summed in the whole density's basins, so they can differ from all-electron ones. The warm-ups start from neutral atoms' density, which in a charged cell draws a harmless warning from VASP's mixer (BRMIX).", "definitions": "A positive shift is to a higher binding energy. It's that between two peaks of one sample, with one Fermi level, in the limit of few defects. A defect that moves the Fermi level also moves all the peaks together, which isn't counted. A charged defect's own potential is counted, with no screening by free carriers or by a nearby defect of the other sign. The initial-state part is from the Kohn–Sham core level in the ground state, and the screening part is the rest, which is negative where the electrons screen the hole better than at the reference. The final state is the one that an SCF with a closed shell reached, and there are no satellites, widths or intensities. Few atoms lie beside a dilute defect, so a shift doesn't show that its peak could be seen. A small v is a vacancy.", "lab_check": "This method missed its lab check, whose mark was a mean miss of 25%. On 36 shifts of a host's atom with one or two known bonds changed, r²SCAN's mean miss was 0.63 eV, or 56% of the measured shifts' mean size (59% in HSE06 and 52% in PBEsol). Of the 34 that were measured at 0.3 eV or more, it gave 33 the right sign and 1 almost no shift, but it gave the smaller shift of Si–H in silicon the wrong sign. All are lines of O, C, Si, Ge or As, so no metal's line was checked, and none was measured at a lone defect in a bulk crystal. They are of the same bond at a surface, at an interface or in a film, where its strain, screening and charge differ. Our shift was too large in 13 of the 14 where our defect was charged (mostly O–H), and too small in 15 of the 22 where it was neutral. On 6 shifts between two forms of a guest, mostly in heavily doped or implanted samples, r²SCAN's mean miss was 2.55 eV (89%), with every sign right. Most of that miss is from two shifts in SiO₂ between forms of opposite charge, which it made about 2.5 times too large.", "known_error": "In our tests in r²SCAN, a cell about twice as large moved 35 shifts at 16 charged defects by a mean 0.02 eV (1.5% of their mean size) and at most 0.08, and 12 shifts at 6 neutral ones by a mean 0.04 eV (6%) and at most 0.15, at a deep defect in silicon. A cutoff of 600 eV with harder PAW files for the light elements moved 20 shifts by a mean 0.01 eV (0.7%). Like atoms' core levels in the perfect cells differ by up to 0.04 eV, and mostly by under 0.01, so a shift of under 0.1 eV means little. Searching 61 defects again, with three times the random moves, found a lower state at 7 of their 183 stable charges (4%).", "notes": ["With one k-point, atoms that should be alike beside a deep defect in silicon can differ in their places and shifts, and the most shifted of them is the one given. This host has shown the same error.", "r²SCAN gives the Ga with one O at GaAs's neutral interstitial O a 2p shift of −0.21 eV, but the 3d shifts measured at oxidised GaAs have the other sign, at +0.45 and +1.0 eV (Landgren 1984, 10.1116/1.582823). That isn't in the lab check's score, as the number of O on those Ga is unsure.", "In our tests on a few gas molecules, the frozen core of this PAW file for P made P 2p shifts about 8% larger than all-electron ΔSCF's in PySCF."], "lines": [{"line": "O 1s", "atom": "O1", "which": "the defect's own O", "neighbours_in_r²SCAN": "3 Ga at 1.98 to 2.03 Å", "Bader_charge_in_r²SCAN_e": -1.17, "against": "the line of O_P(+1) in the same crystal", "shift_eV": {"r²SCAN": 0.26, "HSE06": 0.26, "PBEsol": 0.25}, "agreement_between_methods": "The three methods agree on the sign. They span 0.01 eV, or 4% of their mean size.", "parts_in_r²SCAN_eV": {"initial_state": 0.19, "screening": 0.07}, "alignment_and_images_included_in_r²SCAN_eV": 0.16, "reference_sites_in_r²SCAN": [{"neighbours": "3 Ga at 2.02 to 2.03 Å", "Bader_charge_e": -1.18}]}, {"line": "Ga 2p", "atom": "Ga3", "which": "the Ga whose bonds the defect changes most, or one of several such, which is on or near a site of its own, 2.0 Å from the nearest part of the defect", "neighbours_in_r²SCAN": "2 O at 1.98 Å and 2 P at 2.43 Å", "Bader_charge_in_r²SCAN_e": 1.23, "against": "the line of Ga in the perfect crystal", "shift_eV": {"r²SCAN": 1.29, "HSE06": 1.35, "PBEsol": 1.17}, "agreement_between_methods": "The three methods agree on the sign. They span 0.18 eV, or 14% of their mean size.", "parts_in_r²SCAN_eV": {"initial_state": 0.87, "screening": 0.42}, "alignment_and_images_included_in_r²SCAN_eV": 0.33, "reference_sites_in_r²SCAN": [{"neighbours": "4 P at 2.36 Å", "Bader_charge_e": 0.8}]}, {"line": "P 2p", "atom": "P13", "which": "of the P at and around the defect, the one with the largest initial-state shift, which is on or near a site of its own, 3.7 Å from the nearest part of the defect", "neighbours_in_r²SCAN": "4 Ga at 2.35 to 2.43 Å", "Bader_charge_in_r²SCAN_e": -0.8, "against": "the line of P in the perfect crystal", "shift_eV": {"r²SCAN": 0.59, "HSE06": 0.6, "PBEsol": 0.56}, "agreement_between_methods": "The three methods agree on the sign. They span 0.04 eV, or 7% of their mean size.", "parts_in_r²SCAN_eV": {"initial_state": 0.63, "screening": -0.04}, "alignment_and_images_included_in_r²SCAN_eV": 0.31, "reference_sites_in_r²SCAN": [{"neighbours": "4 Ga at 2.36 Å", "Bader_charge_e": -0.8}]}], "structure_in_r²SCAN": {"shape": "One O lies 0.47 Å from a 4-fold site of P, with 3 Ga at 1.98 to 2.03 Å. One O lies 0.46 Å from a 4-fold site of P, with 3 Ga at 1.98 to 2.03 Å. Those two atoms are 3.10 Å apart.", "largest_force_eV_per_Å": 0.02, "triplet_above_the_closed_shell_at_this_structure_and_k_point_eV": 1.57, "references": {"O_P(+1)": "One O lies 0.39 Å from a 4-fold site of P, with 3 Ga at 2.02 to 2.03 Å."}, "primitive_cell_Å": ["2.7260 -2.7260 0.0000", "-2.7260 0.0000 -2.7260", "2.7260 2.7260 0.0000"], "supercell_matrix": [[-3, -6, -3], [-3, 0, 3], [-3, 0, -3]], "nearest_image_Å": 16.4}, "run_times": ["r²SCAN relaxation in VASP, with core levels and a triplet's single point, 2 runs (216 atoms): 1,458 to 1,834 s each on 16 vCPUs (AMD EPYC).", "r²SCAN relaxation of the perfect cell in VASP, with core levels (216 atoms): 505 s on 16 vCPUs (AMD EPYC).", "r²SCAN single point in VASP, and its Bader charges in critic2, 3 runs (216 atoms): 823 to 1,054 s each on 16 vCPUs (AMD EPYC).", "r²SCAN single points without a core hole and with each, in VASP, from a semilocal warm-up, 5 runs (216 atoms): 912 to 3,538 s each on 16 vCPUs (AMD EPYC, Intel Xeon).", "HSE06 single point without a core hole, in VASP, from a semilocal warm-up, 5 runs (216 atoms): 1,839 to 2,994 s each on 16 vCPUs (AMD EPYC, Intel Xeon).", "HSE06 single point with a core hole, in VASP, from a semilocal warm-up, 6 runs (216 atoms): 1,848 to 2,698 s each on 16 vCPUs (AMD EPYC).", "PBEsol single points without a core hole and with each, in VASP, from a semilocal warm-up, 5 runs (216 atoms): 366 to 1,323 s each on 16 vCPUs (AMD EPYC, Intel Xeon).", "PBEsol single point without a core hole, in VASP, from a semilocal warm-up (216 atoms): 176 s on 16 vCPUs (Intel Xeon)."]}